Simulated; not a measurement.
{"formula": "CaMg(AsO4)F", "space_group": "C2/c", "property": "point defect", "of": {"defect": "Cl on O's site", "site": ["O", "8f", 0.179, 0.438, 0.9231]}, "method": {"name": "HSE06 supercell at one k-point, with the atoms held where r²SCAN left them after a search in PBEsol, and corrected for its size", "program": "VASP 6.6.1, with our DFT code for the band gap and the permittivities, and pydefect 0.10.1 for the correction"}, "notes": ["Only the nearest neighbours are listed, so longer bonds may be left out.", "The remaining notes are on the crystal's structure and ground state.", "The gap in r²SCAN is typically 20 to 30% too narrow, by our tests."], "caution": "Some of these results are doubtful; see the notes after them.", "values": {"host_band_gap_eV": 6.32, "stable_charges": [1, -1], "transition_levels": [{"charges": "+1/-1", "above_valence_band_eV": 4.17, "below_conduction_band_eV": 2.15}]}, "structure": {"cell": {"a": 6.698, "b": 8.944, "c": 7.066, "beta": 113.42}, "sites": [["Ca", "4e", 0, 0.3322, 0.25], ["Mg", "4a", 0, 0, 0], ["As", "4e", 0, 0.6787, 0.25], ["O", "8f", 0.1133, 0.2152, 0.6203], ["O", "8f", 0.179, 0.438, 0.9231], ["F", "4e", 0, 0.0818, 0.25]], "relaxed_in": "r²SCAN", "starting_structure": "a calculated one from the Materials Project"}, "ground_state": {"method": "r²SCAN", "program": "our DFT code", "energy_above_hull_meV_per_atom": 0, "magnetic_order": "none"}, "notes_on_the_results": {"notes": ["Charges from +1 to −1 were calculated, in a supercell of 80 atoms whose images lie 10.0 Å apart. There, at one mean-value k-point, away from Γ, VASP relaxed 13 defect structures with PBEsol, and then, with r²SCAN, the best at each charge that the defect held. A relaxation stops, often at its first step in the second functional, once it is predicted to gain under 4 meV more in the first or 8 meV in the second, and that gain is counted. One that runs out of steps may have up to 50 meV left. The size correction (after Kumagai and Oba) uses a static permittivity of 7.9 to 15.1 by axis. Of two sites it is on the one that is lowest at a charge of +1, by 0.39 eV in PBEsol. Its other charges were started only there, and on another site its levels may differ.", "VASP then ran HSE06 on three of the defect's structures and on the perfect cell, with the atoms held. Those are the states that were stable in r²SCAN or might become so, and the hybrid hasn't tested any other charge. The valence-band top is the perfect cell's highest level, moved by r²SCAN's step from its k-point to the true top, and the gap of 6.3 eV is HSE06's by our DFT code.", "As the Fermi level rises through the gap, the defect's charge goes from +1 to −1. (+1/−1) lies 4.17 eV above the valence-band top and 2.15 eV below the conduction-band bottom. It takes more than one electron at once (negative U), and there the charge 0 lies 0.26 eV higher.", "Counting from the valence-band top, the study from r²SCAN's energies, in the same gap, has (+1/−1) at 4.11 eV.", "At a charge of +1, it has 1 As at 2.22 Å, 1 Mg at 2.52 Å and 2 Ca at 2.81 to 3.04 Å, where O had 1 As at 1.69 Å, 1 Mg at 2.07 Å and 2 Ca at 2.45 to 3.14 Å, and lies 0.4 Å off the site. At a charge of −1, it has 1 Mg at 2.32 Å, 2 Ca at 2.67 to 2.72 Å and 1 F at 2.78 Å, where O had 1 As at 1.69 Å, 1 Mg at 2.07 Å, 1 Ca at 2.45 Å and 1 F at 2.77 Å (of which 1 As is now 3.05 Å away), and lies 0.4 Å off the site, and one As atom has moved 1.2 Å away from the defect's site.", "HSE06 often makes so wide a gap too narrow, by a few tenths of an eV or, in the widest, by over 2 eV, so levels may lie further from one edge or both than is given, and one just inside the true gap may be missed.", "The remaining notes are on the crystal's structure and ground state.", "The crystal's relaxation began in space group Cc with 16 atoms in the primitive cell, and ended within 0.03 Å of the higher symmetry of space group C2/c."], "on_the_method": {"known_error": "Twenty donors' levels were 0.13 eV from measured ones on average, but the eight deeper than 0.1 eV were 0.3 off and the worst 1.2."}}, "run_times": {"this_property": ["Our DFT code, r²SCAN single point (16 atoms, 48 k-points): 9 s on 4 vCPUs (AMD EPYC).", "Our DFT code, HSE06 single point (16 atoms, 30 k-points): 26 s on 16 vCPUs (AMD EPYC).", "Our DFT code, r²SCAN single point with band energies (16 atoms, 120 k-points, bands at 4 k-points): 17 s on 4 vCPUs (AMD EPYC).", "Our DFT code, r²SCAN DFPT Γ-point phonons, permittivity and Born charges with their ground state (16 atoms, 48 k-points, further k-points of its own for the field's response): 34 s on 16 vCPUs (AMD EPYC).", "pydefect, finite-size charge corrections, 14 runs: 2 to 3 s each on 4 vCPUs (AMD EPYC), summing to 38 s.", "Its runs, timed or not, include those on the perfect crystal, and the semilocal search for the defect's structures."]}}